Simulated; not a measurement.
{"formula": "K2CdFeO4", "space_group": "I-4", "property": "relaxed structure and formation energy", "method": {"name": "r²SCAN+U (U = 2.5 eV on Fe)", "program": "dft", "known_error": "On oxides and halides with a U in our tests, it missed measured formation enthalpies by 0.03 eV per atom and volumes by 1% on average. Its competing phases and elements may have used any of our builds. Put on one zero, their energies agreed within 0.13 meV per atom in nine of ten, but about one magnetic run in fifty ended in another state."}, "notes": ["A learned potential took the relaxation's first steps, and DFT finished it. No distortion of lower symmetry was looked for, except any that an order of spins or orbitals brings, so the crystal may be unstable against one.", "The hull is built from a list of measured and predicted phases of these elements, in the same method. Most of those were relaxed by a learned potential and then loosely by DFT, which in a few left the potential's cell as it was.", "The energies of the metals with a U, and of O₂, F₂ and Cl₂, each have a shift that is fitted to measured formation enthalpies.", "A label such as K1 counts that element's sites, in the structure's order.", "The formation energy is relative to bcc K, hcp Cd, Fe's fitted energy and O₂'s fitted energy.", "Our list of phases has no other structure of this formula, so none was compared.", "Its gap is called direct or indirect in the zone of the magnetic cell, which is 4 times as large as the crystal's primitive cell and folds its bands.", "In our tests on oxides, the gap in r²SCAN with a U missed measured ones by 0.5 eV on average, and was about as often too wide as too narrow.", "r²SCAN+U can choose the wrong magnetic order, or give one to a crystal that really has none."], "caution": "Some of these results are doubtful; see the notes after them.", "values": {"formation_energy_eV_per_atom": -1.499, "energy_above_hull_meV_per_atom": 51, "band_gap_eV": 1.38, "gap_is_direct": true, "least_direct_gap_eV": 1.38, "density_g_per_cm3": 4.01, "volume_Å3_per_atom": 16.07, "magnetic_order": "antiferromagnetic", "kind_of_order_is_decided_in_this_method": true, "net_moment_μB_per_formula_unit": 0.0, "dimensions_of_bonding": 3, "is_polar": false, "nearest_neighbours_Å": {"Fe–O": 1.8, "Cd–O": 2.18, "K–O": 2.67}, "neighbours": {"K1": "8 O (4 at 2.67 and 4 at 3.16 Å)", "K2": "8 O (4 at 2.73 and 4 at 3.30 Å)", "Cd": "4 O at 2.18 Å [CdO₄ tetrahedron, angles 104 to 121°]", "Fe": "4 O at 1.80 Å [FeO₄, with angles of 99 and 132°]", "O": "1 Fe at 1.80 Å, 1 Cd at 2.18 Å (Fe–O–Cd 123°) and 4 K (2 at 2.67 to 2.73 and 2 at 3.16 to 3.30 Å)"}, "shortest_distances_of_other_pairs_Å": {"K–K": 3.49, "K–Cd": 3.49, "K–Fe": 3.49, "Cd–Fe": 3.49}, "lowest_mixture_of_other_formulas": [{"formula": "K4Fe2O5", "space_group": "P2_1/c", "share_of_atoms": 0.344, "formation_energy_eV_per_atom": -1.716, "structure_is_from": "the Materials Project"}, {"formula": "CdO", "space_group": "Fm-3m", "share_of_atoms": 0.25, "formation_energy_eV_per_atom": -1.331, "structure_is_from": "the Materials Project"}, {"formula": "KFeO2", "space_group": "Pbca", "share_of_atoms": 0.25, "formation_energy_eV_per_atom": -1.802, "structure_is_from": "the Materials Project"}, {"formula": "K4(O2)3", "space_group": "R3c", "share_of_atoms": 0.156, "formation_energy_eV_per_atom": -1.132, "structure_is_by_analogy": true}], "energy_above_that_mixture_meV_per_atom": 51}, "structure": {"cell": {"a": 5.983, "c": 7.182}, "sites": [["K", "2a", 0, 0, 0], ["K", "2c", 0, 0.5, 0.25], ["Cd", "2b", 0, 0, 0.5], ["Fe", "2d", 0, 0.5, 0.75], ["O", "8g", 0.1575, 0.275, 0.6485]], "relaxed_in": "r²SCAN+U (U = 2.5 eV on Fe)", "before_relaxation": {"source": "a calculated one from the Alexandria database", "space_group": "I-4", "cell": {"a": 6.045, "c": 7.527}, "sites": [["K", "2a", 0, 0, 0], ["K", "2c", 0, 0.5, 0.25], ["Cd", "2b", 0, 0, 0.5], ["Fe", "2d", 0, 0.5, 0.75], ["O", "8g", 0.1567, 0.277, 0.6433]]}}, "notes_on_the_results": {"notes": ["Through its 4 O, Cd shares corners with 4 Fe. Through its 4 O, Fe shares corners with 4 Cd. That count leaves out K.", "Occupations of the d shells' natural orbitals, out of 1 for each spin, with U = 2.5 eV on Fe: Fe, majority 0.99 × 4, 0.68 and minority 0.37, 0.27 × 2, 0.19, 0.18.", "The electrons with a U may settle in several states, and this is the lowest that a search found in this cell."]}, "run_times": {"relaxation_and_ground_state": ["The learned potential PET-OMat, first guess at the structure, which DFT may not use (8 atoms): 14 s on 4 vCPUs (AMD EPYC).", "r²SCAN+U single point, 14 runs: from 9 s (8 atoms, 4×4×4 k-mesh, light settings) to 58 s (8 atoms, 8×8×8 k-mesh, spin-polarised) on 4 vCPUs (Intel Xeon), summing to 5.7 min.", "r²SCAN+U single point, 2 runs (spin-polarised): 40 s (32 atoms, 128 k-points) and 42 s (16 atoms, 256 k-points) on 16 vCPUs (Intel Xeon).", "r²SCAN+U search for the lowest filling of the orbitals, 2 runs (spin-polarised, light settings): 8 s (8 atoms, 16 k-points) and 33 s (32 atoms, 9 k-points) on 4 vCPUs (Intel Xeon).", "r²SCAN+U relaxation (8 atoms, 5×5×5 k-mesh, spin-polarised, 6 steps): 25 s on 16 vCPUs (Intel Xeon).", "r²SCAN+U single point with band energies, 2 runs (32 atoms, 128 k-points, spin-polarised): 46 s (bands at 3 k-points) and 77 s (bands at 44 k-points) on 16 vCPUs (Intel Xeon).", "Together these used 88 vCPU-minutes."]}}